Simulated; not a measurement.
{"formula": "LaNb2N4", "space_group": "Cmcm", "property": "orbital make-up of the electronic states", "method": {"name": "r²SCAN, with Löwdin's projections of the states", "program": "our DFT code", "known_error": "In our tests on 61 crystals, our DFT code and VASP agreed within 0.05 eV on a centre and 1 point on a share nine times in ten, but another choice of orbitals often changes a share by 10 to 60% of itself, and typically moves a centre by 0.1 eV, or by 0.3 for an early metal's d and 0.7 for a metal's p."}, "notes": ["Our DFT code projects the states on free atoms' orbitals, made orthogonal by Löwdin's method, and our own script averages over energy, so counts and shares are approximate.", "A shell's centre is the mean energy of the middle 80% of its filled states, over all its element's atoms, and its marks are the means around their 10% and 90% points. Its count includes its share of the bonds, so a formally empty shell has one too.", "What a shell has below the lowest energy that is counted, as in the 2s bands of N, O and F, is left out, so its count can be short.", "Energies are from the Fermi level, and states are counted down to −12 eV. A shell may have gaps between its marks, so its centre is a mean and needn't be a level. Weight in a distant band can pull a mark far out, and the centre too.", "Densities of states are of both spins, and are converged to about 5%, except beside narrow peaks and in dips. Those at the Fermi level are averaged over about 0.1 eV, so beside a steep edge they take in its tail.", "The rest of the states lies in shells that aren't named, such as most elements' outer s, or in no orbital, as between the atoms. Most metals' empty p shells aren't projected on, so their neighbours' counts and shares take in part of that weight.", "The d shell of La is wide enough to take in part of the neighbours' states, so its weight in the filled states and at the Fermi level can be too high.", "The f shell of La is empty in the free atom, so its count is mixed in from other states, and its weight in the filled states and at the Fermi level depends much on the projection."], "structure": {"cell": {"a": 3.204, "b": 10.344, "c": 10.552}, "sites": [["La", "4c", 0, 0.1148, 0.25], ["Nb", "8f", 0, 0.3702, 0.064], ["N", "4a", 0, 0, 0], ["N", "4c", 0, 0.4262, 0.25], ["N", "8f", 0, 0.2653, 0.6059]], "relaxed_in": "r²SCAN", "starting_structure": "a calculated one from the Open Quantum Materials Database"}, "values": {"filled_shells": {"La 5d": {"electrons_per_atom": 1.4, "centre_eV": -4.03, "lower_mark_eV": -5.9, "upper_mark_eV": -2.1}, "La 4f": {"electrons_per_atom": 0.3, "centre_eV": -2.83, "lower_mark_eV": -5.0, "upper_mark_eV": -0.9}, "Nb 4d": {"electrons_per_atom": 2.9, "centre_eV": -4.52, "lower_mark_eV": -6.2, "upper_mark_eV": -1.6}, "N 2p": {"electrons_per_atom": 4.0, "centre_eV": -3.96, "lower_mark_eV": -6.0, "upper_mark_eV": -1.9}}, "states_at_the_fermi_level_per_eV_per_atom": 0.19, "mean_states_per_eV_per_atom_in_ranges_from_the_fermi_level": {"−1.5 to 0 eV": 0.12, "−0.3 to 0 eV": 0.15, "0 to 0.3 eV": 0.21, "0 to 1.5 eV": 0.4}, "shares_at_the_fermi_level_percent": {"Nb 4d": 66, "N 2p": 24, "La 4f": 4, "La 5d": 3, "the rest": 3}, "states_at_the_fermi_level_per_eV_per_atom_of_its_element": {"La 5d": 0.04, "La 4f": 0.061, "Nb 4d": 0.45, "N 2p": 0.08}}, "ground_state": {"method": "r²SCAN", "program": "our DFT code", "energy_above_hull_meV_per_atom": 0, "magnetic_order": "none"}, "notes_on_the_results": {"notes": ["Within 1.5 eV of the Fermi level the density of states, per eV and atom and averaged over about 0.1 eV, is highest (0.72) at +0.95 eV. Within 1.5 eV of the Fermi level it is lowest (0.077) at −0.50 eV."]}, "run_times": {"this_property": ["Our DFT code, r²SCAN single point with density of states (14 atoms, 576 k-points, 3,087-point k-mesh for the density of states): 39 s on 16 vCPUs (AMD EPYC)."]}}